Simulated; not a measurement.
{"material": "amorphous Ta₄₃Hf₃₆Si₂₁ oxide", "family": "amorphous high-κ oxides", "design": {"base": "Ta", "second": "Hf", "second_percent": 36, "third": "Si", "third_percent": 21, "fourth": null, "fourth_percent": 0, "nitrogen": 0}, "nominal_atomic_percent": {"Hf": 11.2, "O": 68.9, "Si": 6.53, "Ta": 13.37}, "method": "One cell of this glass, which learned potentials quenched from the melt and DFT then relaxed. One cell's values scatter about the glass's. Springs kept the hot anions from pairing. So fast a quench leaves more disorder than a real glass has, and the composition may really crystallise or unmix. VASP then calculated the cells in r²SCAN+rVV10 at one k-point, without spin. A cell counts as relaxed if no force is over 0.15 eV/Å. A learned potential proposes how the ions follow a strain or a field, and directions in which it slides are pinned. That can leave one cell's modulus a fifth too high. The moduli are Voigt's averages, an upper bound. Neighbours are counted within 1.32 times the cation's usual distance to its three nearest anions, and their means are over the cations. The mean bond length averages each kind of bond's median. The formation energy is from the elements' crystals and molecules, whose runs had their own cutoff and k-meshes, with no correction. The electrons' responses are plain r²SCAN's. The spectrum is of independent electrons on a finer mesh, with the empty bands raised by HSE06's shift. Tauc's line is fitted where α is 30,000 to 200,000 per cm, and no gap is given where it ends well below the cells' lowest transitions. The index is at 633 nm, from ε∞ in a finite field, with that spectrum's dispersion.", "check_against_measurements": {"summary": "Against measurements on dense films and bulk glasses of oxides and oxynitrides, this method's mean error, and its root-mean-square error in a change, were: density 1% low and 5% (45 cases); Young's modulus 18% low and 21% (29 cases); index 1% high and 3% (34 cases); dielectric constant κ 3% low and 37% (76 cases); Tauc gap 13% low and 23% (31 cases, and 1 with no value). Over amorphous materials of all sorts, they were 1% high and 2% for 50 bond lengths, and 1% high and 13% for 53 coordination numbers. No formation energy or thermal conductivity was compared.", "properties": {"density": {"bar": "met", "least_change_taken_as_resolved": "12%"}, "Young's modulus": {"bar": "missed, with an error in a change of 21% (23% among films), against a bar of 11% and 64% for predicting no change", "least_change_taken_as_resolved": "26%"}, "refractive index": {"bar": "missed, with an error in a change of 4.1% among films, against a bar of 3.5% and 19% for predicting no change", "least_change_taken_as_resolved": "7%"}, "dielectric constant κ": {"bar": "missed, with an error in a change of 37% (45% among films), against a bar of 15% and 90% for predicting no change", "least_change_taken_as_resolved": "57%"}, "Tauc gap": {"bar": "missed, with an error in a change of 23%, against a bar of 9% and 39% for predicting no change", "least_change_taken_as_resolved": "26%"}, "mean bond length": {"bar": "missed, with an error in a change of 2.7% among films, against a bar of 2% and 22% for predicting no change", "least_change_taken_as_resolved": "4%"}, "mean coordination number": {"bar": "missed, with an error in a change of 13% (15% among films), against a bar of 10% and 69% for predicting no change", "least_change_taken_as_resolved": "17%"}}}, "atoms_in_the_cell": {"Hf": 12, "O": 71, "Si": 6, "Ta": 14}, "density_g_per_cm3": 7.279, "youngs_modulus_gpa": 114.295, "mean_coordination": 5.625, "mean_bond_length_angstrom": 1.975, "formation_energy_ev_per_atom": -3.245, "static_dielectric_constant": 15.433, "refractive_index": 1.997, "tauc_gap_ev": 4.887, "bulk_modulus_gpa": 96.591, "shear_modulus_gpa": 43.866, "electronic_dielectric_constant": 3.854, "hse06_gap_between_levels_at_gamma_ev": 4.745, "failures": [], "structure_from_the_learned_potential": {"cubic_cell_side_angstrom": 11.163, "positions_angstrom": {"Hf": [[8.707, 9.805, 7.788], [5.204, 8.218, 5.07], [0.702, 6.297, 0.255], [9.977, 8.099, 5.439], [5.423, 4.631, 9.448], [4.671, 0.994, 9.629], [1.791, 6.607, 5.206], [7.877, 10.595, 4.627], [10.119, 4.416, 5.727], [3.448, 5.889, 1.979], [1.179, 3.636, 2.844], [2.565, 9.147, 10.993]], "O": [[5.803, 7.402, 10.004], [8.795, 2.724, 9.828], [9.282, 8.702, 9.893], [3.073, 8.027, 9.235], [10.992, 6.3, 5.62], [0.656, 3.714, 4.956], [10.429, 6.324, 1.627], [6.165, 3.713, 5.376], [7.291, 10.763, 6.585], [9.489, 10.161, 1.149], [3.087, 8.265, 5.042], [6.922, 8.924, 4.377], [7.824, 7.214, 1.118], [10.782, 10.307, 8.361], [6.451, 1.946, 7.222], [1.388, 10.602, 10.028], [11.028, 0.724, 0.196], [1.975, 3.747, 7.491], [9.057, 7.979, 7.151], [1.943, 5.573, 3.481], [2.418, 10.741, 4.383], [2.023, 10.062, 6.892], [6.8, 5.417, 3.017], [2.158, 6.67, 7.098], [6.384, 2.43, 2.183], [1.739, 4.856, 1.222], [6.869, 10.921, 2.39], [7.017, 9.145, 8.775], [2.709, 1.035, 8.767], [4.606, 2.932, 9.33], [10.663, 4.685, 10.545], [9.142, 7.738, 3.69], [8.945, 0.052, 9.564], [6.761, 3.924, 10.899], [6.441, 1.009, 4.516], [0.774, 8.587, 5.062], [0.374, 1.926, 8.997], [7.128, 9.617, 0.211], [3.473, 4.615, 5.395], [2.529, 10.196, 1.555], [4.876, 5.257, 0.592], [4.446, 6.786, 3.529], [1.93, 3.314, 10.359], [10.515, 4.448, 7.744], [5.95, 6.411, 5.591], [9.288, 5.048, 3.995], [9.524, 10.061, 5.712], [4.826, 10.244, 5.354], [6.583, 1.08, 10.045], [0.476, 8.489, 10.977], [4.308, 9.936, 10.268], [3.961, 5.655, 8.693], [3.929, 1.765, 6.121], [1.756, 1.999, 1.545], [4.972, 10.825, 8.018], [1.186, 1.444, 6.417], [10.559, 2.839, 2.408], [4.418, 0.772, 2.78], [8.42, 4.529, 1.344], [2.547, 7.303, 0.806], [4.905, 8.231, 7.117], [6.695, 4.44, 7.939], [1.431, 5.877, 9.463], [9.049, 0.554, 3.385], [8.229, 6.068, 9.897], [8.317, 1.072, 0.707], [2.411, 2.357, 3.885], [0.517, 0.226, 2.921], [3.477, 1.078, 0.053], [4.559, 4.233, 2.813], [8.551, 3.339, 6.266]], "Si": [[8.14, 1.295, 10.221], [2.105, 9.527, 5.367], [2.675, 6.566, 8.599], [5.981, 1.059, 2.944], [7.021, 3.379, 6.758], [7.901, 10.653, 1.133]], "Ta": [[2.462, 2.881, 5.792], [2.524, 0.483, 2.725], [8.808, 6.232, 2.623], [5.432, 0.509, 6.359], [10.279, 1.0, 2.087], [6.226, 4.246, 1.611], [5.12, 8.844, 8.816], [5.207, 5.078, 4.565], [7.594, 7.898, 10.55], [0.719, 3.887, 8.865], [10.585, 10.075, 10.421], [1.723, 1.537, 10.741], [8.749, 4.461, 10.651], [1.206, 0.323, 7.894]]}}, "structure_relaxed_by_dft": {"cubic_cell_side_angstrom": 11.09, "positions_angstrom": {"Hf": [[8.657, 9.713, 7.741], [5.187, 8.152, 5.007], [0.714, 6.262, 0.257], [9.913, 8.017, 5.399], [5.396, 4.696, 9.427], [4.642, 1.041, 9.545], [1.787, 6.528, 5.164], [7.866, 10.529, 4.624], [10.028, 4.363, 5.697], [3.458, 5.851, 1.936], [1.172, 3.644, 2.787], [2.569, 9.105, 10.94]], "O": [[5.742, 7.287, 9.893], [8.777, 2.665, 9.726], [9.223, 8.607, 9.811], [3.058, 7.986, 9.184], [10.917, 6.235, 5.584], [0.646, 3.704, 4.898], [10.386, 6.239, 1.642], [6.097, 3.673, 5.399], [7.239, 10.683, 6.564], [9.442, 10.06, 1.159], [3.074, 8.184, 4.981], [6.932, 8.847, 4.373], [7.745, 7.151, 1.114], [10.725, 10.213, 8.311], [6.38, 1.916, 7.266], [1.388, 10.536, 9.95], [10.956, 0.707, 0.191], [1.908, 3.757, 7.423], [8.953, 7.884, 7.097], [1.933, 5.556, 3.406], [2.403, 10.673, 4.363], [2.045, 9.982, 6.86], [6.762, 5.375, 3.013], [2.086, 6.708, 7.057], [6.394, 2.393, 2.184], [1.785, 4.809, 1.167], [6.839, 10.82, 2.413], [6.957, 9.071, 8.743], [2.693, 1.05, 8.705], [4.58, 2.983, 9.312], [10.598, 4.649, 10.497], [9.12, 7.741, 3.611], [8.884, 0.004, 9.518], [6.743, 3.825, 10.811], [6.418, 1.019, 4.523], [0.761, 8.527, 5.033], [0.343, 1.915, 8.911], [7.058, 9.536, 0.221], [3.407, 4.643, 5.35], [2.499, 10.157, 1.548], [4.899, 5.242, 0.547], [4.461, 6.754, 3.474], [1.905, 3.309, 10.268], [10.367, 4.468, 7.724], [5.926, 6.357, 5.576], [9.173, 5.033, 4.015], [9.497, 9.994, 5.714], [4.801, 10.171, 5.28], [6.539, 1.049, 10.01], [0.481, 8.417, 10.92], [4.285, 9.898, 10.221], [3.914, 5.61, 8.578], [3.906, 1.777, 6.083], [1.713, 2.0, 1.523], [4.911, 10.739, 7.96], [1.165, 1.43, 6.342], [10.461, 2.887, 2.343], [4.401, 0.772, 2.771], [8.351, 4.512, 1.316], [2.563, 7.268, 0.794], [4.849, 8.185, 7.042], [6.708, 4.425, 7.941], [1.402, 5.851, 9.4], [8.985, 0.614, 3.39], [8.158, 6.027, 9.808], [8.283, 1.048, 0.72], [2.415, 2.37, 3.837], [0.499, 0.261, 2.937], [3.481, 1.12, 0.066], [4.537, 4.192, 2.766], [8.493, 3.232, 6.241]], "Si": [[8.095, 1.263, 10.157], [2.1, 9.445, 5.331], [2.637, 6.536, 8.529], [5.961, 1.039, 2.951], [6.973, 3.333, 6.772], [7.857, 10.549, 1.145]], "Ta": [[2.421, 2.881, 5.753], [2.5, 0.52, 2.729], [8.741, 6.208, 2.601], [5.393, 0.504, 6.311], [10.198, 1.042, 2.072], [6.223, 4.191, 1.59], [5.046, 8.794, 8.748], [5.182, 5.036, 4.534], [7.523, 7.834, 10.451], [0.658, 3.876, 8.817], [10.522, 9.986, 10.368], [1.717, 1.53, 10.658], [8.678, 4.406, 10.539], [1.193, 0.308, 7.836]]}}, "run_times": ["melt and quench on the learned potential PET-MAD-S 1.6 (with VASP's single points, to correct its pressure), 6 runs (96 to 103 atoms): 8,028 to 10,809 s each on 4 vCPUs (AMD EPYC).", "r²SCAN+rVV10 relaxation in VASP, 6 runs (96 to 103 atoms): 424 to 1,534 s each on 16 vCPUs (AMD EPYC, Intel Xeon).", "r²SCAN response to a field in VASP, 4 runs (96 to 103 atoms): 1,162 to 3,221 s each on 16 vCPUs (AMD EPYC, Intel Xeon).", "r²SCAN+rVV10 force constants in VASP, 4 runs (96 to 103 atoms): 691 to 1,196 s each on 16 vCPUs (AMD EPYC, Intel Xeon).", "r²SCAN+rVV10 elastic constants in VASP, 6 runs (96 to 103 atoms): 841 to 1,343 s each on 16 vCPUs (AMD EPYC, Intel Xeon).", "HSE06 levels in VASP, 4 runs (96 to 103 atoms): 211 to 496 s each on 16 vCPUs (AMD EPYC, Intel Xeon).", "r²SCAN optical spectrum in VASP, 4 runs (96 to 103 atoms): 709 to 957 s each on 16 vCPUs (AMD EPYC, Intel Xeon).", "r²SCAN response to a field in VASP (again, by damped steps, as the Born charges had missed their sum rule), 2 runs (96 to 103 atoms): 1,661 to 2,785 s each on 16 vCPUs (Intel Xeon)."]}